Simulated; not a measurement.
{"formula": "CaMnGe2O6", "space_group": "C2/c", "property": "band gap", "method": {"name": "HSE06, without phonons or spin–orbit coupling", "program": "dft", "known_error": "In our tests on eight chalcogenides of divalent manganese, HSE06 missed the measured gap by 0.3 eV on average, and was about 1 eV too narrow in the one oxide."}, "notes": ["Excitations within a partly filled d shell can absorb light far below this gap.", "Coordinates of k are in the reciprocal axes of the conventional cell.", "The remaining notes are on the crystal's structure and ground state.", "r²SCAN+U can choose the wrong magnetic order, or give one to a crystal that really has none."], "structure": {"cell": {"a": 10.294, "b": 9.107, "c": 5.465, "beta": 104.16}, "sites": [["Ca", "4e", 0, 0.1938, 0.25], ["Mn", "4e", 0, 0.5909, 0.25], ["Ge", "8f", 0.2139, 0.098, 0.7667], ["O", "8f", 0.1133, 0.4033, 0.1426], ["O", "8f", 0.1338, 0.2569, 0.6477], ["O", "8f", 0.1432, 0.0324, 0.0171]], "relaxed_in": "r²SCAN+U (U = 1.7 eV on Mn)", "starting_structure": "a calculated one from the Materials Project"}, "values": {"band_gap_eV": 2.92, "gap_type": "indirect", "valence_top_at": "zone-boundary point k = (1, 0, 0)", "conduction_bottom_at": "Γ", "least_direct_gap_eV": 3.19, "least_direct_gap_at": "Γ", "sizes_of_the_largest_moments_within_atomic_spheres_μB": {"Mn": 4.22}}, "measured": ["Measured: band gap 3.44 eV (powder, diffuse reflectance).", "Measured: ordered moment 4.44 μB (for Mn, 1.4 K, neutron powder diffraction)."], "ground_state": {"method": "r²SCAN+U", "program": "dft", "energy_above_hull_meV_per_atom": 0, "band_gap_eV": 1.96, "magnetic_order": "antiferromagnetic"}, "notes_on_the_results": {"notes": ["The remaining notes are on the crystal's structure and ground state.", "The crystal's relaxation began in space group P2_1/c with 40 atoms in the primitive cell, and ended within 0.03 Å of the higher symmetry of space group C2/c."]}, "run_times": {"this_property": ["HSE06 single point with band energies (20 atoms, 36 k-points, bands at 4 k-points, spin-polarised): 2.0 min on 16 vCPUs (Intel Xeon)."]}}